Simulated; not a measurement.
{"formula": "Sr2SnS3F2", "space_group": "Pnma", "property": "an insulator's quasiparticle gap, as photoemission measures it", "method": {"name": "a repeat of G₀W₀, starting from the crystal as relaxed in r²SCAN", "program": "VASP 6.6.1", "settings": {"start": "r²SCAN"}, "as_run": ["G₀W₀ was repeated only on a coarser k-mesh and with the smaller bases, with no estimate of the repeat's own error. The corrections for finer meshes and for the largest basis are our DFT code's in both results, and are unchecked."], "by_quantity": ["band gap, least direct gap: G₀W₀ from r²SCAN"], "the_first_calculation_in_general": "One step of many-body perturbation theory corrects a starting functional's band edges for screened exchange and correlation. Excitons, phonons and spin–orbit coupling, which usually lower absorption edges, are left out. Started from r²SCAN it averaged 0.1 eV above 24 simple solids' measured gaps, and started from HSE06 0.3, scattering by 0.2. From r²SCAN, shallow filled d levels left gaps too narrow, by 1.4 eV in CuCl and 0.5 in ZnO, probably partly because our basis is incomplete. Our DFT code calculates the quasiparticle levels. Our own scripts extrapolate them in plane waves and k-points, interpolate the corrections onto the crystal's denser bands, and for heavy atoms may estimate spin–orbit coupling from its effect in r²SCAN."}, "notes": ["VASP repeated G₀W₀ from r²SCAN on the ground state's structure, with its own PAW files, on 2 k-points. VASP also repeated the runs that extrapolate the basis, up to a cutoff of 165 eV in the screening, on a coarse mesh. The corrections for finer meshes and higher cutoffs are our DFT code's."], "caution": "Some of these results are doubtful; see the notes after them.", "values": {"band_gap_by_G₀W₀_from_r²SCAN_in_eV": 3.97, "least_direct_gap_by_G₀W₀_from_r²SCAN_in_eV": 3.97, "excess_of_the_least_direct_gap_over_the_band_gap_by_G₀W₀_from_r²SCAN_in_eV": 0}, "structure": {"cell": {"a": 5.967, "b": 18.898, "c": 5.975}, "sites": [["Sr", "8d", 0.2469, 0.073, -0.0024], ["Sn", "4c", 0.343, 0.25, 0.5727], ["S", "4c", 0.2511, 0.25, -0.0238], ["S", "8d", 0.2571, 0.6326, -0.0137], ["F", "8d", 0.0008, 0.4997, 0.2525]], "relaxed_in": "r²SCAN", "starting_structure": "a measured one from the Crystallography Open Database"}, "notes_on_the_results": {"notes": ["Band gap by G₀W₀: 3.97 eV with VASP's runs in place of those of our DFT code, against 3.94 from our DFT code alone.", "G₀W₀ was repeated only on a coarser k-mesh and with the smaller bases, with no estimate of the repeat's own error. The corrections for finer meshes and for the largest basis are our DFT code's in both results, and are unchecked."]}, "run_times": {"this_calculation": ["VASP, G₀W₀@r²SCAN quasiparticle energies with their ground state, 3 runs (32 atoms, 2 k-points): from 21 min (1,680 bands, 100 eV screening cutoff) to 68 min (1,800 bands, 105 eV screening cutoff) on 60 vCPUs (Intel Xeon), summing to 2.5 h."]}}